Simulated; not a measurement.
{"formula": "C6H3B3F9K3", "space_group": "P-1", "property": "surface energy and band edges", "of": {"face": "(0 0 1)", "termination": "F, with F at 0.14 Å and B at 0.90 Å beneath it as cut"}, "method": {"name": "r²SCAN+rVV10 on a slab, with HSE06 for the band edges that are marked so", "program": "dft", "known_error": "In our tests on ten faces, ionisation energies were on average 0.4 eV off in HSE06 and 0.8 in r²SCAN, and up to 1.1 and 1.7 too low (MgO), and seven faces' affinities 0.3 and 0.4 eV off on average, and up to 0.9 and 1.2; the surface energy is untested."}, "notes": ["The cut isn't flat, but goes round some atoms.", "The slab is bare and stoichiometric. A learned potential (PET-OMat) chose its cut and starting positions, from which r²SCAN+rVV10 relaxed it, with its middle held. A reconstruction may have been missed.", "The remaining notes are on the crystal's structure and ground state.", "The gap in r²SCAN+rVV10 is typically 20 to 30% too narrow, by our tests."], "caution": "The crystal's structure or ground state is in some doubt; see the notes after the results.", "structure": {"cell": {"a": 7.207, "b": 8.777, "c": 11.027, "alpha": 68.32, "beta": 75.05, "gamma": 70.95}, "sites": [["K", "2i", 0.0401, 0.2696, 0.227], ["K", "2i", 0.2623, 0.11, 0.5965], ["K", "2i", 0.285, 0.7943, 0.0437], ["B", "2i", 0.1747, 0.2174, 0.923], ["B", "2i", 0.2022, 0.7995, 0.4394], ["B", "2i", 0.4939, 0.2915, 0.2358], ["C", "2i", 0.344, 0.3028, 0.8257], ["C", "2i", 0.3561, 0.4581, 0.8266], ["C", "2i", 0.3609, 0.6985, 0.3463], ["C", "2i", 0.3594, 0.5411, 0.3429], ["C", "2i", 0.4911, 0.2258, 0.7406], ["C", "2i", 0.5023, 0.5389, 0.7445], ["H", "2i", 0.252, 0.5144, 0.8988], ["H", "2i", 0.2442, 0.4812, 0.4091], ["H", "2i", 0.4967, 0.0982, 0.745], ["F", "2i", 0.0005, 0.3412, 0.9554], ["F", "2i", 0.0643, 0.7073, 0.5281], ["F", "2i", 0.0846, 0.9535, 0.3606], ["F", "2i", 0.1144, 0.1203, 0.8676], ["F", "2i", 0.2352, 0.1042, 0.0458], ["F", "2i", 0.2939, 0.8472, 0.5141], ["F", "2i", 0.309, 0.8113, 0.7906], ["F", "2i", 0.3891, 0.186, 0.3438], ["F", "2i", 0.4027, 0.329, 0.1235]], "relaxed_in": "r²SCAN+rVV10", "starting_structure": "a measured one from the Crystallography Open Database", "slab": {"atoms": 144, "thickness_A": 30.4, "surface_cell": {"a": 7.21, "b": 8.78, "gamma": 70.9}}}, "values": {"surface_energy_J_per_m2": 0.25, "ionisation_energy_eV": 6.9, "electron_affinity_eV": 1.94, "ionisation_energy_hse06_eV": 7.33, "electron_affinity_hse06_eV": 1.56, "gap_at_face_eV": 4.96, "tensile_surface_stress_averaged_over_directions_N_per_m": 0.2, "outer_atoms_move_out_from_slab_middle_A": {"F": -0.09}}, "ground_state": {"method": "r²SCAN+rVV10", "program": "dft", "energy_above_hull_meV_per_atom": 89, "magnetic_order": "none"}, "notes_on_the_results": {"notes": ["The cut breaks 10.0 K–F (2.60 to 2.70 Å) bonds per nm², besides 3.3 K–F (3.30 Å) contacts, for the two new faces together.", "The remaining notes are on the crystal's structure and ground state.", "Its volume ends 6% smaller than in the measured structure from which it began."]}, "run_times": {"this_property": ["The learned potential PET-OMat, first guess at the structure, which DFT may not use (48 atoms): 24 s on 4 vCPUs (AMD EPYC).", "The learned potential PET-OMat, screening and relaxations of candidate slabs, 4 runs: from 2.9 min (at most 128 atoms, 1 face) to 21 min (at most 200 atoms, 5 faces) on 16 vCPUs (AMD EPYC), summing to 45 min.", "r²SCAN+rVV10 relaxation in a fixed cell, 6 runs (6 k-points, cell with vacuum): from 34 s (96 atoms, 7 steps) to 2.6 min (144 atoms, 6 steps) on 16 vCPUs, summing to 9.2 min.", "r²SCAN+rVV10 single point, 12 runs: from 10 s (48 atoms, 3×3×3 k-mesh) to 2.0 min (144 atoms, 6 k-points, cell with vacuum) on 16 vCPUs, summing to 8.4 min.", "r²SCAN+rVV10 single point with band energies, 5 runs: from 8 s (48 atoms, 12 k-points, bands at 1 k-point) to 2.0 min (144 atoms, 9 k-points, bands at 20 k-points, cell with vacuum) on 16 vCPUs, summing to 5.5 min.", "HSE06 single point with band energies (48 atoms, 12 k-points, bands at 4 k-points): 33 s on 32 vCPUs (Intel Xeon).", "HSE06 single point, 3 runs (96 atoms, 4 k-points, cell with vacuum): 61 s to 3.1 min each on 16 vCPUs, summing to 5.6 min.", "Together these used 20 vCPU-hours.", "These runs were for 3 cuts of its faces together."]}}